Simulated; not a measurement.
{"formula": "Ca2Au7Ge", "space_group": "P-4m2", "property": "Mössbauer parameters", "of": {"nucleus": "197Au"}, "method": {"name": "r²SCAN", "program": "dft", "known_error": "Those of linear gold(I) were 11 to 38% too small, and those of square-planar gold(III) up to 1.9 mm/s off, most of all where the measured one is near zero."}, "notes": ["Spin–orbit coupling is left out, which can move the gradients at and beside Au. In our tests it moved some heavy elements' by next to nothing, and Bi's in Bi₂Se₃ by over half.", "The line was fitted to shifts from −1.47 to +2.45 mm/s, so one outside that range may be further off."], "structure": {"cell": {"a": 3.985, "c": 13.266}, "sites": [["Ca", "2g", 0, 0.5, 0.2505], ["Au", "1a", 0, 0, 0], ["Au", "1b", 0.5, 0.5, 0], ["Au", "1c", 0.5, 0.5, 0.5], ["Au", "2g", 0, 0.5, 0.6477], ["Au", "2g", 0, 0.5, 0.8484], ["Ge", "1d", 0, 0, 0.5]], "relaxed_in": "r²SCAN", "starting_structure": "a calculated one from the Alexandria database"}, "values": {"sites": {"Au1": {"isomer_shift_mm_per_s": null, "quadrupole_splitting_mm_per_s": 1.61, "Vzz_1e21_V_per_m2": 15.2, "asymmetry": 0, "Vzz_axis": "along c"}, "Au2": {"isomer_shift_mm_per_s": null, "quadrupole_splitting_mm_per_s": 1.57, "Vzz_1e21_V_per_m2": 14.8, "asymmetry": 0, "Vzz_axis": "along c"}, "Au3": {"isomer_shift_mm_per_s": null, "quadrupole_splitting_mm_per_s": -0.54, "Vzz_1e21_V_per_m2": -5.08, "asymmetry": 0, "Vzz_axis": "along c"}, "Au4": {"isomer_shift_mm_per_s": null, "quadrupole_splitting_mm_per_s": -3.03, "Vzz_1e21_V_per_m2": -28.6, "asymmetry": 0.02, "Vzz_axis": "along c (towards a neighbouring Au)"}, "Au5": {"isomer_shift_mm_per_s": null, "quadrupole_splitting_mm_per_s": -3.63, "Vzz_1e21_V_per_m2": -34.2, "asymmetry": 0.05, "Vzz_axis": "along c (towards a neighbouring Au)"}}}, "ground_state": {"method": "r²SCAN", "program": "dft", "energy_above_hull_meV_per_atom": 88, "magnetic_order": "none"}, "notes_on_the_results": {"notes": ["The parameters are for atoms at rest. Velocities are for the γ ray of 77.3 keV. The splitting has the sign of eQVzz, for the ground level's tabulated quadrupole moment Q of +547 mb (Stone, IAEA, INDC(NDS)-0833, 2021). A site's number counts its element's sites in the structure's order.", "At Au1 the isomer shift comes out as +1.12 mm/s.", "At Au2 the isomer shift comes out as +1.07 mm/s.", "At Au3 the isomer shift comes out as +2.10 mm/s.", "At Au4 the isomer shift comes out as +3.60 mm/s.", "At Au5 the isomer shift comes out as +3.96 mm/s.", "By Löwdin's projections in the DFT code, Au1's d orbitals hold 9.76 electrons, and dxy + dx²−y² − (dxz + dyz)/2 − dz² is −0.02, with z along the axis of Vzz; Au4's d orbitals hold 9.68 electrons, and dxy + dx²−y² − (dxz + dyz)/2 − dz² is +0.04, with z along the axis of Vzz; Au5's d orbitals hold 9.73 electrons, and dxy + dx²−y² − (dxz + dyz)/2 − dz² is +0.04, with z along the axis of Vzz. These counts move charge from anions to cations, so they compare only between sites with like neighbours, and to about 0.03 electron. A positive imbalance makes Vzz more positive, but uneven p orbitals, which aren't counted, often outweigh it.", "The isomer shift is against a source in Pt, from the density at the nucleus by a straight line that is fitted to the measured shifts of 12 sites. It misses those by nearly a fifth of their range, so the shift isn't given as a value."]}, "run_times": {"this_property": ["r²SCAN single point with electric field gradients (10 atoms, 1,936 k-points): 84 s on 4 vCPUs (Intel Xeon).", "r²SCAN single point with electric field gradients on a coarser k-mesh as a check (10 atoms, 864 k-points): 2.8 min on 4 vCPUs (Intel Xeon).", "r²SCAN single point (10 atoms, 486 k-points): 75 s on 4 vCPUs (Intel Xeon).", "Together these used 22 vCPU-minutes."]}}